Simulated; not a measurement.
{"formula": "Rb3Ta2AsS11", "space_group": "Cc", "property": "effective masses", "method": {"name": "r²SCAN+rVV10 without spin–orbit coupling or phonons, as the bare bands' conductivity masses, averaged over each edge's carriers at 300 K", "program": "The DFT code and BoltzTraP2 26.3.1", "known_error": "We have no test on bands as narrow as its holes', whose masses depend strongly on the functional, and whose real carriers often hop as small polarons, while in our tests the electrons' masses of 12 semiconductors were 8% off HSE06's."}, "notes": ["A carrier's mass is the harmonic mean over directions.", "The distance to the next band is the least at one k-point, among the states within 0.1 eV of the edge.", "Spin–orbit coupling on its heavy atoms can change the masses markedly.", "Values are capped at 50 mₑ. A heavier mass is only rough, and the interpolation's noise can make it far too light.", "Coordinates of k are in the reciprocal axes of the conventional cell.", "The remaining notes are on the crystal's structure and ground state.", "The gap in r²SCAN+rVV10 is typically 20 to 30% too narrow, by our tests."], "values": {"electron_mass_mₑ": 2.1, "electron_masses_by_direction_mₑ": {"at 9° from [10−1]": 0.98, "at 14° from [101]": 3.7, "along b": 8.3}, "electron_density_of_states_mass_mₑ": 3.5, "effective_density_of_conduction_states_at_300_K_per_cm3": 1.6e+20, "conduction_bottom_at": "near k = (0.85, 0, −0.58)", "distance_to_the_next_conduction_band_eV": 0.0, "hole_mass_mₑ": 7.1, "hole_masses_by_direction_mₑ": {"along [10−1]": 2.8, "at 23° from [101]": 21, "along b": "over 50"}, "hole_density_of_states_mass_mₑ": 8.9, "effective_density_of_valence_states_at_300_K_per_cm3": 6.6e+20, "valence_top_at": "Γ", "distance_to_the_next_valence_band_eV": 0.0}, "structure": {"cell": {"a": 14.492, "b": 12.793, "c": 9.602, "beta": 99.45}, "sites": [["Rb", "4a", 0, 0.0655, 0], ["Rb", "4a", 0.1175, 0.4188, 0.7573], ["Rb", "4a", 0.2478, 0.0782, 0.6701], ["Ta", "4a", 0.1998, 0.2303, 0.2773], ["Ta", "4a", 0.3851, 0.2928, 0.091], ["As", "4a", 0.4656, 0.1568, 0.8296], ["S", "4a", 0.0317, 0.1672, 0.681], ["S", "4a", 0.0959, 0.3047, 0.074], ["S", "4a", 0.1177, 0.3424, 0.4293], ["S", "4a", 0.1328, 0.0826, 0.3308], ["S", "4a", 0.202, 0.2085, 0.0217], ["S", "4a", 0.2986, 0.4566, 0.0359], ["S", "4a", 0.3052, 0.4057, 0.2415], ["S", "4a", 0.332, 0.2509, 0.473], ["S", "4a", 0.3658, 0.1673, 0.3024], ["S", "4a", 0.3997, 0.3151, 0.8379], ["S", "4a", 0.4012, 0.1032, 0.0196]], "relaxed_in": "r²SCAN+rVV10", "starting_structure": "a measured one from the Crystallography Open Database"}, "ground_state": {"method": "r²SCAN+rVV10", "program": "dft", "energy_above_hull_meV_per_atom": 0, "magnetic_order": "none"}, "notes_on_the_results": {"notes": ["Holes, whose edge lies at Γ: 2.79 mₑ along [10−1], 20.7 at 23° from [101] and 66 along b, with a harmonic mean of 7.10. Their density-of-states mass, with all bands and valleys, is 8.86 mₑ. At the edge's own wavevector, the next band lies 0.13 eV lower. Among the states within 0.1 eV of the edge, that vertical distance falls to zero."]}, "run_times": {"this_property": ["r²SCAN+rVV10 single point with band energies, 6 runs (34 atoms, 12 k-points): from 29 s (bands at 24 k-points) to 3.5 min (bands at 320 k-points) on 16 vCPUs (AMD EPYC), summing to 11 min.", "BoltzTraP2, band interpolation and Boltzmann transport (34 atoms, 11 bands, 479 irreducible k-points): 11 s on 4 vCPUs (Intel Xeon).", "Together these used 3.1 vCPU-hours."]}}